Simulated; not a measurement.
{"formula": "AgPd2Se3", "space_group": "P-3m1", "property": "optical response and colour of a metal", "method": {"name": "r²SCAN", "program": "dft", "known_error": "In our tests on 21 metals, its reflectance near 633 nm missed the measured one by 4 percentage points in the median, but by 19 to 28 in copper, TiN and AuAl₂, and in an earlier test by 38 in VN."}, "notes": ["The spectrum is that of independent particles, without local fields or spin–orbit coupling. The free electrons' damping isn't calculated, but taken as 0.1 eV. The transitions between bands are smeared by 0.1 eV, and their lifetimes, which would smooth peaks and dips, are left out.", "A reflectance is a flat surface's at normal incidence, and the colour is that of its mirror reflection in daylight. They and ε are means over polarisations. The film is free-standing and has that mean ε, and the sunlight is AM1.5G. The sphere is far smaller than the wavelength, and a value for a range is a mean over photon energy.", "The remaining notes are on the crystal's structure and ground state.", "r²SCAN puts Cu's and Ag's filled d levels too high, so such a compound's gap is typically 0.6 to 1.1 eV too narrow, and can close."], "caution": "Some of these results are doubtful; see the notes after them.", "values": {"unscreened_plasma_energy_of_free_electrons_eV": null, "polarisation_of_plasmon_and_onset": "none, as they are those of the mean ε", "lowest_plasmon_eV": null, "interband_onset_eV": null, "reflectance_percent": {"450 nm": 52, "550 nm": 54, "633 nm": 56, "650 nm": 56}, "permittivity_at_633_nm": {"ε1": 4.9, "ε2": 27}, "interband_ε2": {"0.5 eV": 35, "0.75 eV": 29, "1 eV": 18, "1.25 eV": 17, "1.5 eV": 22, "2 eV": 26, "3 eV": 13, "5 eV": 4.3}, "colour_CIELAB": {"L*": 78, "a*": 1, "b*": 2, "C*": 2}, "sunlight_absorbed_by_an_opaque_piece_percent": 48, "daylight_through_a_10_nm_film_percent": 21, "width_of_hyperbolic_range_eV": 0.0, "absorption_of_a_small_sphere_in_water_um2_per_um3": {"400 to 700 nm": 14, "700 to 1350 nm": 3.6}, "mean_interband_ε2_from_800_to_2500_nm": 23}, "structure": {"cell": {"a": 7.376, "c": 5.226}, "sites": [["Ag", "2d", "1/3", "2/3", 0.359], ["Pd", "1a", 0, 0, 0], ["Pd", "3e", 0.5, 0, 0], ["Se", "6i", 0.1737, 0.8263, 0.7555]], "relaxed_in": "r²SCAN", "starting_structure": "a calculated one from the Open Quantum Materials Database"}, "ground_state": {"method": "r²SCAN", "program": "dft", "energy_above_hull_meV_per_atom": 2, "magnetic_order": "none"}, "notes_on_the_results": {"notes": ["In this method it is a semimetal, whose few free carriers depend on how the Fermi level is smeared. Their plasma energy comes out about 0.5 eV (0.5 across c and 0.3 along c), which is too rough to count as a value, and the plasmon gets none either.", "Up to 8 eV, the mean ε₂ of the transitions between bands has local peaks of 36 at 0.5 eV and 28 at 1.9 eV. It is already over 1 at 0.3 eV, the lowest energy that is looked at, so no onset is given.", "At 633 nm, depending on the polarisation, it reflects 55% across c and 58% along c, a contrast of 2 points by the unrounded values.", "Between 0.5 and 5 eV, a small sphere of it in water absorbs with its most prominent peak at 4.60 eV, where its cross-section for each volume is 80 μm² per μm³ and ε is −1.0 + 4.3i. The sphere's plasmon needs ε₁ near −3.5 and a small ε₂.", "From 3.69 eV to 4.40 eV, ε₁ is negative for one polarisation and positive for another, and that is the widest of several such stretches. But to count as hyperbolic it has to be larger in size than ε₂ in both, and no such range is 0.05 eV wide. Within that stretch it comes nearest at 4.04 eV, where ε is −1.6 + 5.7i across c and 1.8 + 6.3i along c."]}, "run_times": {"this_property": ["r²SCAN single point with independent-particle optics (12 atoms, 252 k-points, 63-point k-mesh for the optics, 195 bands, k·p interpolation between the k-points): 2.3 min on 4 vCPUs (Intel Xeon)."]}}